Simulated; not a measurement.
{"formula": "LaMgPt2Ge2", "space_group": "P-3m1", "property": "optical response and colour of a metal", "method": {"name": "r²SCAN", "program": "dft", "known_error": "In our tests on 21 metals, its reflectance near 633 nm missed the measured one by 4 percentage points in the median, but by 19 to 28 in copper, TiN and AuAl₂, and in an earlier test by 38 in VN."}, "notes": ["The spectrum is that of independent particles, without local fields or spin–orbit coupling. The free electrons' damping isn't calculated, but taken as 0.1 eV. The transitions between bands are smeared by 0.1 eV, and their lifetimes, which would smooth peaks and dips, are left out.", "A reflectance is a flat surface's at normal incidence, and the colour is that of its mirror reflection in daylight. They and ε are means over polarisations. The film is free-standing and has that mean ε, and the sunlight is AM1.5G. The sphere is far smaller than the wavelength, and a value for a range is a mean over photon energy.", "r²SCAN misplaces the f levels of La, so the transitions from or to them are unreliable.", "The lowest plasmon is taken as the first energy at which ε₁ rises through zero with an ε₂ under 2, or under 5 if that zero is sharp. The strongest peak of energy loss can lie far higher. Over 8 eV ε₁ often grazes zero, so the plasmon can be many eV wide, and another zero could have counted. Its energy hasn't been tested against measurement."], "structure": {"cell": {"a": 4.355, "c": 7.127}, "sites": [["La", "1a", 0, 0, 0], ["Mg", "1b", 0, 0, 0.5], ["Pt", "2d", "1/3", "2/3", 0.3122], ["Ge", "2d", "1/3", "2/3", 0.7071]], "relaxed_in": "r²SCAN", "starting_structure": "a calculated one from the Alexandria database"}, "values": {"unscreened_plasma_energy_of_free_electrons_eV": 5.12, "least_unscreened_plasma_energy_over_polarisations_eV": 3.7, "polarisation_of_plasmon_and_onset": "across c", "lowest_plasmon_eV": 14.96, "interband_onset_eV": null, "reflectance_percent": {"450 nm": 41, "550 nm": 41, "633 nm": 44, "650 nm": 46}, "permittivity_at_633_nm": {"ε1": 0.52, "ε2": 10}, "interband_ε2": {"0.5 eV": 27, "0.75 eV": 31, "1 eV": 22, "1.25 eV": 16, "1.5 eV": 13, "2 eV": 9.7, "3 eV": 9.2, "5 eV": 9.1}, "colour_CIELAB": {"L*": 71, "a*": 0, "b*": 2, "C*": 2}, "sunlight_absorbed_by_an_opaque_piece_percent": 46, "daylight_through_a_10_nm_film_percent": 37, "width_of_hyperbolic_range_eV": 0.0, "absorption_of_a_small_sphere_in_water_um2_per_um3": {"400 to 700 nm": 20, "700 to 1350 nm": 7.2}, "mean_interband_ε2_from_800_to_2500_nm": 22}, "ground_state": {"method": "r²SCAN", "program": "dft", "energy_above_hull_meV_per_atom": 26, "magnetic_order": "none"}, "notes_on_the_results": {"notes": ["The free electrons' plasma energy is 5.12 eV (5.7 across c and 3.7 along c). The plasmon is given for light polarised across c, where the crystal conducts best. That polarisation's ε₁ first rises through zero at 2.13 eV, but with an ε₂ of 9.0 that is too damped to count as a plasmon. The lowest zero that is sharp, or has little loss, is the plasmon at 14.96 eV.", "Up to 8 eV, the mean ε₂ of the transitions between bands has a local peak of 31 at 0.8 eV. For light polarised across c, the ε₂ of the transitions between bands is already over 1 at 0.3 eV, the lowest energy that is looked at, so no onset is given. A clear window, in which it stays under 1 just above the plasmon, is looked for only where the plasmon lies under 5 eV.", "At 633 nm, by axis, ε is −2.0 + 9.1i across c and 5.5 + 12i along c. Depending on the polarisation, it reflects 46% across c and 39% along c, a contrast of 6 points by the unrounded values.", "The absorption of a small sphere of it in water has no strong, clear peak between 0.5 and 5 eV, but rises to 52 μm² per μm³ by 5 eV. The sphere's plasmon needs ε₁ near −3.5 and a small ε₂.", "From 1.02 eV to 2.12 eV, ε₁ is negative for one polarisation and positive for another, and that is the widest of several such stretches. But to count as hyperbolic it has to be larger in size than ε₂ in both, and no such range is 0.05 eV wide. Within that stretch it comes nearest at 1.52 eV, where ε is −11 + 12i across c and 8.5 + 15i along c."]}, "run_times": {"this_property": ["r²SCAN single point with independent-particle optics (6 atoms, 600 k-points, 101 bands, k·p interpolation between the k-points): 64 s on 4 vCPUs (AMD EPYC)."]}}